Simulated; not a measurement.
{"formula": "Sc2OsIr", "space_group": "Fm-3m", "property": "plasma frequency and Fermi velocity", "method": {"name": "r²SCAN", "program": "The DFT code and BoltzTraP2 26.3.1", "known_error": "In our tests on 28 metals, its plasma frequencies missed the measured ones by 13% in the median and were mostly too high, most of all in the magnets Fe and FeSn, at 1.7 and 2.6 times the measured."}, "notes": ["BoltzTraP2 interpolated the bands from 120 irreducible k-points. The sums over the Fermi surface are at 300 K, without spin–orbit coupling. The plasma frequency is Drude's, unscreened. All electrons are taken to have one mean free path λ, which isn't calculated. Correlations that make electrons heavier are left out."], "structure": {"cell": {"a": 6.408}, "sites": [["Sc", "8c", 0.25, 0.25, 0.25], ["Os", "4a", 0, 0, 0], ["Ir", "4b", 0.5, 0.5, 0.5]], "relaxed_in": "r²SCAN", "starting_structure": "a calculated one from the Materials Project"}, "values": {"plasma_frequency_eV": 7.18, "rms_fermi_velocity_1e5_m_per_s": 8.44, "resistivity_times_mean_free_path_1e-16_ohm_m2": 8.56}, "ground_state": {"method": "r²SCAN", "program": "dft", "energy_above_hull_meV_per_atom": 15, "magnetic_order": "none"}, "notes_on_the_results": {"notes": ["On their own k-mesh, these sums have 0.46 states per eV and atom at the Fermi level."]}, "run_times": {"this_property": ["r²SCAN single point with band energies, 3 runs (4 atoms, 9×9×9 k-mesh): from 3 s (bands at 120 k-points) to 6 s (bands at 320 k-points) on 4 vCPUs (AMD EPYC), summing to 13 s.", "BoltzTraP2, band interpolation and Boltzmann transport, 2 runs (4 atoms, 3 bands): 10 s (47 irreducible k-points) and 10 s (120 irreducible k-points) on 4 vCPUs (AMD EPYC).", "Together these used 2.2 vCPU-minutes."]}}